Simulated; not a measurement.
{"formula": "Cr2MnFe", "space_group": "F-43m", "property": "relaxed structure and formation energy", "method": {"name": "r²SCAN", "program": "dft", "known_error": "On magnetic metals in our tests, it missed measured formation enthalpies by 0.08 eV per atom and volumes by 2% on average. Its competing phases and elements may have used any of our builds. Put on one zero, their energies agreed within 0.13 meV per atom in nine of ten, but about one magnetic run in fifty ended in another state."}, "notes": ["A learned potential took the relaxation's first steps, and DFT finished it. No distortion of lower symmetry was looked for, except any that an order of spins or orbitals brings, so the crystal may be unstable against one.", "The hull is built from a list of measured and predicted phases of these elements, in the same method. Most of those were relaxed by a learned potential and then loosely by DFT, which in a few left the potential's cell as it was.", "In our tests the cohesive energies of 22 transition metals missed by 0.4 eV per atom on average, and a compound carries its elements' errors in proportion.", "The states at the Fermi level are averaged over about 0.1 eV.", "A label such as Cr1 counts that element's sites, in the structure's order.", "Our list of phases has no other structure of this formula, so none was compared.", "r²SCAN puts the magnetic metals Cr, Fe and Co too low in energy beside many of their compounds, so one that has been made can seem unstable, most of all where that element is among its competing phases. In our tests, the formation energies of CoSb, Co₂P, Zr₂Co, HfCo₂, FeGe, FeSi and Cr₃Si lay about 0.1 to 0.2 eV per atom above measured ones, but those of Pt's alloys with Cr or Fe (CrPt₃, FePt, FePt₃ and Fe₃Pt) lay about as far below.", "r²SCAN can give a metal moments that are too large, or that the real one lacks, and can choose the wrong order.", "r²SCAN's large moments on Cr made several metals' volumes over 5% too large in our tests."], "structure": {"cell": {"a": 5.859}, "sites": [["Cr", "4a", 0, 0, 0], ["Cr", "4c", 0.25, 0.25, 0.25], ["Mn", "4b", 0.5, 0.5, 0.5], ["Fe", "4d", 0.75, 0.75, 0.75]], "relaxed_in": "r²SCAN", "before_relaxation": {"source": "a calculated one from the Open Quantum Materials Database", "space_group": "F-43m", "cell": {"a": 5.596}, "sites": [["Cr", "4a", 0, 0, 0], ["Cr", "4c", 0.25, 0.25, 0.25], ["Mn", "4b", 0.5, 0.5, 0.5], ["Fe", "4d", 0.75, 0.75, 0.75]]}}, "values": {"formation_energy_eV_per_atom": 0.175, "energy_above_hull_meV_per_atom": 175, "cohesive_energy_eV_per_atom": 3.54, "band_gap_eV": 0.0, "states_at_fermi_level_per_eV_per_atom": 0.74, "unenhanced_sommerfeld_coefficient_mJ_per_K2_per_mol_of_atoms": 1.74, "density_g_per_cm3": 7.09, "volume_Å3_per_atom": 12.57, "magnetic_order": "ferrimagnetic", "kind_of_order_is_decided_in_this_method": true, "net_moment_μB_per_formula_unit": 3.01, "dimensions_of_bonding": 3, "is_polar": false, "nearest_neighbours_Å": {"Cr–Cr": 2.54, "Cr–Fe": 2.54, "Cr–Mn": 2.54}, "neighbours": {"Cr1": "4 Cr at 2.54 Å, 4 Fe at 2.54 Å and 6 Mn at 2.93 Å", "Cr2": "4 Cr at 2.54 Å, 4 Mn at 2.54 Å and 6 Fe at 2.93 Å", "Mn": "10 Cr (4 at 2.54 and 6 at 2.93 Å) and 4 Fe at 2.54 Å", "Fe": "10 Cr (4 at 2.54 and 6 at 2.93 Å) and 4 Mn at 2.54 Å"}, "lowest_mixture_of_other_formulas": [{"formula": "Cr", "share_of_atoms": 0.5}, {"formula": "Fe", "share_of_atoms": 0.25}, {"formula": "Mn", "share_of_atoms": 0.25}], "energy_above_that_mixture_meV_per_atom": 175}, "notes_on_the_results": {"notes": ["The formation energy is relative to antiferromagnetic bcc Cr, antiferromagnetic δ-Mn (lower in r²SCAN than its usual form) and ferromagnetic bcc Fe."]}, "run_times": {"relaxation_and_ground_state": ["The learned potential PET-OMat, first guess at the structure, which DFT may not use (4 atoms): 8 s on 4 vCPUs (AMD EPYC).", "r²SCAN single point, 5 runs (spin-polarised): from 8 s (4 atoms, 9×9×9 k-mesh, light settings) to 3.6 min (8 atoms, 512 k-points, light settings) on 4 vCPUs (AMD EPYC), summing to 5.5 min.", "r²SCAN relaxation (4 atoms, 1,024 k-points, spin-polarised, 13 steps): 28 s on 4 vCPUs (AMD EPYC).", "r²SCAN relaxation, 3 runs (spin-polarised): from 13 s (4 atoms, 16×16×16 k-mesh, 4 steps) to 23 s (8 atoms, 392 k-points, 10 steps) on 16 vCPUs (AMD EPYC), summing to 49 s.", "r²SCAN single point, 23 runs (spin-polarised): from 7 s (4 atoms, 1,024 k-points, light settings) to 21 s (8 atoms, 512 k-points, light settings) on 4 vCPUs (AMD EPYC), summing to 4.4 min.", "r²SCAN single point with band energies (4 atoms, 16×16×16 k-mesh, bands at 145 k-points, spin-polarised): 19 s on 4 vCPUs (AMD EPYC).", "Together these used 56 vCPU-minutes."]}}